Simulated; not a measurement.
{"formula": "KCoIrS3", "space_group": "P2_1/m", "property": "magnetic ground state among collinear orders", "method": {"name": "r²SCAN", "program": "dft", "known_error": "On insulators without a U in our tests, it told rightly whether a magnet has a net moment or is an antiferromagnet in 124 of 135, missed measured ordered moments by 0.4 μB on average, and gave an order to 9 of 22 that really have none. Its competing phases and elements may have used any of our builds. Put on one zero, their energies agreed within 0.13 meV per atom in nine of ten, but about one magnetic run in fifty ended in another state."}, "notes": ["The moments are spins alone, and a site's is that within a sphere whose radius is about 0.4 of its atom's shortest bond.", "A label such as S1 counts that element's sites, in the structure's order.", "The values with spin–orbit coupling rest on a further run, with no atom moved and the spins started along c. All the others leave it out.", "r²SCAN's large moments can open a gap in a chalcogenide or pnictide of Fe, Co or Ni that is really a metal, as FeSe is, though a real gap may also be over twice as wide."], "caution": "Some of these results are doubtful; see the notes after them.", "structure": {"cell": {"a": 8, "b": 3.643, "c": 9.099, "beta": 113.45}, "sites": [["K", "2e", 0.2355, 0.25, 0.2568], ["Co", "2e", 0.0857, 0.25, 0.6026], ["Ir", "2e", 0.6744, 0.25, 0.1544], ["S", "2e", 0.1287, 0.25, 0.8602], ["S", "2e", 0.5279, 0.25, 0.8712], ["S", "2e", 0.7724, 0.25, 0.4469]], "relaxed_in": "r²SCAN", "starting_structure": "a calculated one from the Alexandria database"}, "values": {"magnetic_order": "antiferromagnetic", "kind_of_order_is_decided_in_this_method": true, "net_moment_μB_per_formula_unit": 0.0, "site_moments_μB": {"Co": [2.1, -2.1], "S1": [0.1, -0.1], "S3": [0.05, -0.05]}, "with_spin_orbit": {"sizes_of_spin_moments_μB": {"Co": 2.09}}, "without_it_on_the_same_k_points": {"sizes_of_spin_moments_μB": {"Co": 2.1}}, "list_of_orders": [{"order": "the ground state's order (spins opposed in half of the Co–Co pairs at 2.52 Å, half at 7.86 Å and half at 7.92 Å)", "energy_meV_per_magnetic_atom": -21}, {"order": "spins opposed in none of the Co–Co pairs at 2.52 Å, none at 7.86 Å and all at 7.92 Å", "energy_meV_per_magnetic_atom": -0.1}, {"order": "parallel spins", "energy_meV_per_magnetic_atom": 0}, {"order": "spins opposed in none of the Co–Co pairs at 2.52 Å, all at 7.86 Å and all at 7.92 Å", "energy_meV_per_magnetic_atom": 0.9}, {"order": "spins opposed in all of the Co–Co pairs at 2.52 Å, all at 7.86 Å and all at 7.92 Å", "energy_meV_per_magnetic_atom": 29}]}, "ground_state": {"method": "r²SCAN", "program": "dft", "energy_above_hull_meV_per_atom": 19}, "notes_on_the_results": {"notes": ["By their coarse meshes of k-points, the list's energies can be several meV off.", "Spins are opposed in half of the Co–Co pairs at 2.58 Å and in all at 3.64 Å. The spins form alternating (012) layers, 2.7 Å apart.", "This is the lowest state found from ten collinear starts. The list's distances and energies, per Co, are from rougher runs with fewer k-points, on the structure relaxed from parallel spins. With the two compared states relaxed and with the full k-points, this state lies 51 meV per Co below parallel spins. The list leaves out further states, from +2.3 up. In the list, the states at −0.1, 0 and +0.9 are metals.", "In its magnetic order, a distortion strains the crystal by up to 0.8% and shifts atoms by up to 0.07 Å, which is averaged out in the structure that is given."]}}